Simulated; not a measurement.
{"material": "amorphous Si₀.₈Ti₀.₂O₁.₇₁N₀.₁₉ on GaSb", "family": "amorphous insulators on silicon, germanium and other cubic channels", "design": {"channel": "GaSb", "host": "Si", "guest": "Ti", "share": 0.2, "nitrogen": 0.1}, "what": "one periodic stack of amorphous Si₀.₈Ti₀.₂O₁.₇₁N₀.₁₉ and GaSb(001), with two interfaces", "formula": "Ga48Ti12N12O114Sb40Si48", "method": "A stack is periodic, with two abrupt interfaces on GaSb(001), and has no native oxide, interlayer, hydrogen or fixed charge. Both of the channel's faces end in Ga. The insulator has just enough extra anions to take the electrons of the faces' cut bonds. The insulator was melted and quenched between the faces by the learned potential PET-MAD, with every mass set to 25 u, under restraints that keep the channel whole, its back bonds free of anions, the anions apart and the film unpolarised. Then r²SCAN relaxed it for up to about eight steps at one k-point, with the channel's inner planes held, and lined up the two sides by the potentials at their atoms. The insulator's edges are medians over 6 cells of the glass alone, which PET-MAD quenched and r²SCAN relaxed. They are from PBE0 with 1/ε∞ of exact exchange, in one snapshot of PET-MAD's zero-point and 300 K vibrations. The channel's edges are HSE06's at r²SCAN's lattice, with the valence edge raised as spin–orbit coupling raises r²SCAN's. The code is our DFT code, but for the channel's lattice and spin–orbit shift and the glass's ε∞, which are VASP's.", "check_against_measurements": {"summary": "This method failed its check, against internal photoemission from one group on 12 channels and photoemission from seven groups on silicon. Between channels, a change in the insulator's conduction edge over the channel's valence edge was 0.68 eV off (root mean square), where 0.5 was allowed and predicting no change gives 0.70. A change of insulator was 0.69 eV off for electrons, against 0.64, and 0.87 for holes, against 0.92. Without silica, both were about twice as far off as predicting no change. Against internal photoemission, the conduction edges of insulators other than silica lay 0.5 eV too low on silicon, on average, and 0.5 eV too high on germanium. Barriers for holes were 0.7 eV too high on average, and Al₂O₃'s and HfO₂'s on silicon 0.9 to 2.3 eV too high. Nine of the alloy channels weren't compared, SiGe among them. The channel's gap, which the barrier for electrons subtracts, is unchecked, as are the density, the permittivity and the bonds.", "properties": {}}, "caveats": ["The potential feels no long-range field, and it sets where the ions near the interface end up, and so the interface's dipole. Melting eight pairs again in r²SCAN moved their mean barriers by up to 0.7 eV, and the standard errors leave that out.", "A stack has a gap if r²SCAN gives it over 0.3 eV at its one k-point. The others are averaged in, and the mean is unsound if they are the majority.", "By our own rule, a cell is partly crystallised if its cations' strongest Bragg peak is over half a perfect crystal's. Glassy ones have 0.15 to 0.4 of it, and some lie between.", "The hybrid's gaps of these glasses can miss those of real films by about 2 eV either way. Silica's is 9.9 eV against a measured 8.9 (Afanas'ev and Stesmans, 2000)."], "this_stack": {"electron_barrier_ev": 2.837, "hole_barrier_ev": 3.523, "r2scan_gap_at_one_k_point_ev": 0.54}, "mean_of_all_stacks": {"electron_barrier_ev": 2.728, "hole_barrier_ev": 3.629, "percent_with_a_gap": 70.0}, "partly_crystallised": false, "strongest_bragg_peak_of_the_cations": 0.123, "mean_atom_of_the_channel_faces": {"bonds_to_insulator_anions": 1.812, "bonds_to_insulator_cations": 0.25, "bonds_along_the_face": 0.0, "share_with_under_four_bonds": 0.25}, "largest_force_left_ev_angstrom": 0.041, "quench_ps": 13.8, "structure_from_learned_potential": {"lattice_angstrom": [[12.272, 0.0, 0.0], [0.0, 12.272, 0.0], [0.0, 0.0, 35.188]], "sites_fractional": [["Ga", 0.0141, 0.9136, 0.464], ["Ga", 0.2956, 0.251, 0.444], ["Ga", 0.9796, 0.4712, 0.4305], ["Ga", 0.2384, 0.7277, 0.4268], ["Ga", 0.5392, 0.0151, 0.4337], ["Ga", 0.7478, 0.2254, 0.421], ["Ga", 0.472, 0.4938, 0.4363], ["Ga", 0.7753, 0.7541, 0.46], ["Sb", 0.1367, 0.3642, 0.3944], ["Sb", 0.379, 0.1163, 0.3922], ["Sb", 0.1122, 0.8753, 0.398], ["Sb", 0.374, 0.6193, 0.3853], ["Sb", 0.6119, 0.3715, 0.3928], ["Sb", 0.9002, 0.1064, 0.3923], ["Sb", 0.6432, 0.8649, 0.3943], ["Sb", 0.8596, 0.6286, 0.3988], ["Ga", 0.9998, 0.2488, 0.3497], ["Ga", 0.2471, 0.0004, 0.3498], ["Ga", 0.9885, 0.7415, 0.3513], ["Ga", 0.2405, 0.4927, 0.347], ["Ga", 0.495, 0.2468, 0.3479], ["Ga", 0.7528, 0.0024, 0.3502], ["Ga", 0.509, 0.7595, 0.349], ["Ga", 0.7453, 0.4994, 0.3509], ["Sb", 0.125, 0.125, 0.3052], ["Sb", 0.375, 0.375, 0.3052], ["Sb", 0.125, 0.625, 0.3052], ["Sb", 0.375, 0.875, 0.3052], ["Sb", 0.625, 0.125, 0.3052], ["Sb", 0.875, 0.375, 0.3052], ["Sb", 0.625, 0.625, 0.3052], ["Sb", 0.875, 0.875, 0.3052], ["Ga", 0.0, 0.0, 0.2616], ["Ga", 0.25, 0.25, 0.2616], ["Ga", 0.0, 0.5, 0.2616], ["Ga", 0.25, 0.75, 0.2616], ["Ga", 0.5, 0.0, 0.2616], ["Ga", 0.75, 0.25, 0.2616], ["Ga", 0.5, 0.5, 0.2616], ["Ga", 0.75, 0.75, 0.2616], ["Sb", 0.125, 0.375, 0.218], ["Sb", 0.375, 0.125, 0.218], ["Sb", 0.125, 0.875, 0.218], ["Sb", 0.375, 0.625, 0.218], ["Sb", 0.625, 0.375, 0.218], ["Sb", 0.875, 0.125, 0.218], ["Sb", 0.625, 0.875, 0.218], ["Sb", 0.875, 0.625, 0.218], ["Ga", 0.0, 0.25, 0.1744], ["Ga", 0.25, 0.0, 0.1744], ["Ga", 0.0, 0.75, 0.1744], ["Ga", 0.25, 0.5, 0.1744], ["Ga", 0.5, 0.25, 0.1744], ["Ga", 0.75, 0.0, 0.1744], ["Ga", 0.5, 0.75, 0.1744], ["Ga", 0.75, 0.5, 0.1744], ["Sb", 0.125, 0.125, 0.1308], ["Sb", 0.375, 0.375, 0.1308], ["Sb", 0.125, 0.625, 0.1308], ["Sb", 0.375, 0.875, 0.1308], ["Sb", 0.625, 0.125, 0.1308], ["Sb", 0.875, 0.375, 0.1308], ["Sb", 0.625, 0.625, 0.1308], ["Sb", 0.875, 0.875, 0.1308], ["Ga", 0.0077, 0.9912, 0.0889], ["Ga", 0.259, 0.245, 0.0868], ["Ga", 0.9963, 0.5056, 0.0872], ["Ga", 0.2552, 0.7473, 0.0898], ["Ga", 0.4933, 0.0071, 0.0861], ["Ga", 0.7422, 0.2563, 0.0895], ["Ga", 0.5062, 0.4935, 0.0878], ["Ga", 0.756, 0.7472, 0.0871], ["Sb", 0.1283, 0.3763, 0.0477], ["Sb", 0.3743, 0.1284, 0.0372], ["Sb", 0.1403, 0.8717, 0.0461], ["Sb", 0.3817, 0.6228, 0.0477], ["Sb", 0.6195, 0.3687, 0.0403], ["Sb", 0.8775, 0.1304, 0.0539], ["Sb", 0.6258, 0.8758, 0.0487], ["Sb", 0.8924, 0.6402, 0.0387], ["Ga", 0.968, 0.2788, 0.013], ["Ga", 0.188, 0.0492, 0.0019], ["Ga", 0.0687, 0.7223, 0.997], ["Ga", 0.2274, 0.5277, 0.0104], ["Ga", 0.509, 0.239, 0.9881], ["Ga", 0.7704, 0.9893, 0.0137], ["Ga", 0.4941, 0.7625, 0.0073], ["Ga", 0.7829, 0.4767, 0.0098], ["O", 0.5786, 0.4169, 0.8078], ["Si", 0.8144, 0.5703, 0.9068], ["O", 0.7605, 0.3555, 0.839], ["O", 0.6969, 0.0638, 0.8905], ["O", 0.7733, 0.2526, 0.475], ["O", 0.2003, 0.1686, 0.9665], ["O", 0.152, 0.8506, 0.5671], ["Si", 0.4625, 0.3037, 0.9023], ["O", 0.3859, 0.4223, 0.69], ["O", 0.1234, 0.924, 0.8921], ["Ti", 0.9814, 0.3687, 0.6084], ["O", 0.7806, 0.6939, 0.7431], ["Si", 0.3979, 0.8807, 0.8355], ["Si", 0.8783, 0.7094, 0.5696], ["O", 0.6975, 0.5769, 0.9296], ["Si", 0.1322, 0.051, 0.8796], ["Si", 0.6133, 0.8851, 0.6668], ["O", 0.0014, 0.26, 0.9606], ["Ti", 0.1985, 0.0459, 0.7068], ["Si", 0.73, 0.5841, 0.525], ["O", 0.1706, 0.9205, 0.736], ["O", 0.9811, 0.3339, 0.8978], ["Si", 0.1101, 0.9701, 0.5512], ["Si", 0.0219, 0.1554, 0.7415], ["O", 0.6132, 0.5518, 0.7531], ["Si", 0.3461, 0.7347, 0.7774], ["O", 0.4993, 0.8858, 0.6413], ["O", 0.3537, 0.5027, 0.4791], ["N", 0.1619, 0.6139, 0.974], ["O", 0.6927, 0.7916, 0.9283], ["O", 0.5267, 0.1014, 0.766], ["Si", 0.0347, 0.529, 0.5534], ["O", 0.3133, 0.5935, 0.5406], ["O", 0.5596, 0.3617, 0.6568], ["O", 0.3868, 0.027, 0.937], ["O", 0.8776, 0.8807, 0.0044], ["Si", 0.9709, 0.7529, 0.6508], ["O", 0.6606, 0.111, 0.446], ["O", 0.3098, 0.336, 0.6303], ["O", 0.9473, 0.4271, 0.5569], ["Si", 0.9839, 0.1109, 0.8222], ["O", 0.4487, 0.8299, 0.9269], ["O", 0.31, 0.5079, 0.8412], ["N", 0.3497, 0.0088, 0.7223], ["Si", 0.2512, 0.4297, 0.8721], ["Si", 0.6306, 0.3302, 0.8371], ["O", 0.2755, 0.1569, 0.596], ["Si", 0.4839, 0.3335, 0.6932], ["O", 0.9132, 0.0087, 0.6486], ["O", 0.5493, 0.676, 0.9696], ["Si", 0.4698, 0.1607, 0.4981], ["Ti", 0.8658, 0.937, 0.517], ["O", 0.2227, 0.032, 0.5399], ["O", 0.3898, 0.5358, 0.6227], ["Si", 0.6485, 0.3577, 0.6243], ["O", 0.7891, 0.548, 0.8629], ["O", 0.3481, 0.3564, 0.8886], ["Ti", 0.2452, 0.4158, 0.5132], ["Si", 0.4055, 0.8853, 0.6102], ["Ti", 0.7866, 0.2281, 0.708], ["O", 0.9893, 0.2396, 0.8302], ["Si", 0.7011, 0.1449, 0.4899], ["Si", 0.6419, 0.1312, 0.7844], ["Si", 0.8133, 0.4696, 0.6652], ["O", 0.1524, 0.714, 0.9055], ["Si", 0.3527, 0.5543, 0.8013], ["O", 0.8745, 0.3759, 0.9875], ["O", 0.0457, 0.6456, 0.6606], ["O", 0.4161, 0.7684, 0.5875], ["Si", 0.2098, 0.614, 0.9283], ["Si", 0.7894, 0.043, 0.6378], ["O", 0.807, 0.0477, 0.9655], ["O", 0.5292, 0.8553, 0.8303], ["N", 0.0407, 0.0458, 0.9803], ["Si", 0.2365, 0.2817, 0.5975], ["O", 0.0822, 0.5156, 0.5979], ["O", 0.2089, 0.3117, 0.4816], ["Si", 0.9044, 0.3459, 0.9361], ["O", 0.5468, 0.358, 0.7332], ["N", 0.658, 0.7695, 0.6838], ["O", 0.5734, 0.5879, 0.4533], ["O", 0.7777, 0.3704, 0.6945], ["Ti", 0.9349, 0.943, 0.9637], ["Si", 0.3243, 0.4522, 0.6506], ["O", 0.1951, 0.4993, 0.9066], ["N", 0.6589, 0.2629, 0.5941], ["O", 0.7603, 0.8437, 0.8606], ["O", 0.7212, 0.1879, 0.7528], ["O", 0.4728, 0.3242, 0.9474], ["O", 0.3956, 0.1577, 0.5358], ["Si", 0.7827, 0.2159, 0.5842], ["O", 0.1198, 0.0513, 0.6621], ["N", 0.021, 0.9692, 0.5141], ["O", 0.6132, 0.1506, 0.9669], ["O", 0.4334, 0.7098, 0.4915], ["O", 0.9654, 0.0954, 0.7771], ["O", 0.4659, 0.0418, 0.4779], ["O", 0.889, 0.7776, 0.6854], ["O", 0.7388, 0.4514, 0.5224], ["O", 0.2457, 0.8691, 0.949], ["Si", 0.5376, 0.45, 0.7654], ["Si", 0.0363, 0.9891, 0.634], ["O", 0.7297, 0.4583, 0.6289], ["Si", 0.0772, 0.1511, 0.951], ["Ti", 0.8445, 0.3582, 0.5106], ["O", 0.248, 0.1071, 0.8876], ["O", 0.7042, 0.9463, 0.64], ["Si", 0.804, 0.8077, 0.9022], ["O", 0.7973, 0.5862, 0.6831], ["Si", 0.3728, 0.9054, 0.9534], ["Ti", 0.5625, 0.7136, 0.8324], ["O", 0.7998, 0.6352, 0.4908], ["N", 0.4463, 0.662, 0.8036], ["O", 0.7645, 0.0493, 0.511], ["Si", 0.6196, 0.6829, 0.9319], ["Si", 0.1396, 0.8334, 0.9239], ["O", 0.5942, 0.1868, 0.512], ["N", 0.2131, 0.6833, 0.6124], ["O", 0.0513, 0.1206, 0.9071], ["Si", 0.7214, 0.611, 0.7705], ["O", 0.2817, 0.8856, 0.6281], ["O", 0.0536, 0.0252, 0.5894], ["Ti", 0.7245, 0.1379, 0.935], ["O", 0.3447, 0.7778, 0.7338], ["O", 0.6336, 0.7857, 0.4757], ["O", 0.7791, 0.6241, 0.5654], ["O", 0.3564, 0.7785, 0.8639], ["O", 0.9578, 0.4456, 0.8343], ["O", 0.0432, 0.8208, 0.9558], ["O", 0.4084, 0.8842, 0.9963], ["O", 0.3415, 0.6408, 0.9245], ["N", 0.0636, 0.851, 0.6379], ["N", 0.1511, 0.1585, 0.7359], ["O", 0.1087, 0.2929, 0.6086], ["O", 0.8681, 0.6915, 0.9077], ["O", 0.8534, 0.8285, 0.5526], ["Si", 0.5621, 0.6801, 0.4859], ["Si", 0.8285, 0.4662, 0.8294], ["Ti", 0.7548, 0.9927, 0.8498], ["O", 0.8983, 0.719, 0.6144], ["O", 0.2619, 0.3501, 0.5585], ["O", 0.7563, 0.1385, 0.6694], ["O", 0.4059, 0.988, 0.5812], ["Si", 0.2991, 0.9011, 0.7462], ["O", 0.8889, 0.0509, 0.8454], ["Si", 0.4121, 0.7283, 0.9013], ["O", 0.833, 0.2407, 0.5426], ["Ti", 0.3462, 0.6417, 0.5893], ["N", 0.8688, 0.8697, 0.4701], ["O", 0.4586, 0.2058, 0.6931], ["Si", 0.3734, 0.0752, 0.8938], ["O", 0.2059, 0.5053, 0.6594], ["O", 0.4248, 0.2602, 0.4714], ["O", 0.1525, 0.3613, 0.8535], ["O", 0.4548, 0.1755, 0.8916], ["O", 0.0988, 0.0588, 0.8359], ["O", 0.8787, 0.2695, 0.612], ["O", 0.9367, 0.4452, 0.6504], ["Si", 0.0209, 0.3453, 0.8548], ["O", 0.6965, 0.0246, 0.8044], ["O", 0.6172, 0.2095, 0.8209], ["O", 0.5364, 0.6766, 0.8915], ["O", 0.3968, 0.9897, 0.8603], ["O", 0.881, 0.9043, 0.9161], ["O", 0.5811, 0.9792, 0.6991], ["O", 0.9324, 0.2134, 0.7164], ["Ti", 0.4838, 0.0737, 0.7171], ["O", 0.7993, 0.2667, 0.9297], ["O", 0.1225, 0.4978, 0.5213], ["O", 0.6027, 0.6218, 0.5252], ["O", 0.5688, 0.3456, 0.878], ["Si", 0.3264, 0.0798, 0.5631], ["Si", 0.3314, 0.6286, 0.4963], ["Si", 0.134, 0.5878, 0.6339], ["N", 0.326, 0.8667, 0.795], ["O", 0.228, 0.6856, 0.476], ["Si", 0.1768, 0.8181, 0.6114], ["O", 0.9855, 0.6496, 0.5497], ["O", 0.9353, 0.4094, 0.4743], ["O", 0.8021, 0.5183, 0.7886], ["O", 0.4069, 0.4679, 0.7727], ["O", 0.8815, 0.4797, 0.9296], ["Si", 0.7732, 0.7137, 0.6963], ["O", 0.6815, 0.6804, 0.8079], ["O", 0.2593, 0.6328, 0.7825], ["O", 0.7902, 0.0872, 0.5945]]}, "structure_after_r2scan": {"lattice_angstrom": [[12.272, 0.0, 0.0], [0.0, 12.272, 0.0], [0.0, 0.0, 35.188]], "sites_fractional": [["Ga", 0.0262, 0.8963, 0.4626], ["Ga", 0.3094, 0.2408, 0.4433], ["Ga", 0.9882, 0.4578, 0.4305], ["Ga", 0.2517, 0.7199, 0.4251], ["Ga", 0.5479, 0.0032, 0.4314], ["Ga", 0.7504, 0.2184, 0.42], ["Ga", 0.4772, 0.4874, 0.4345], ["Ga", 0.7899, 0.7319, 0.4584], ["Sb", 0.146, 0.3573, 0.3939], ["Sb", 0.3861, 0.1071, 0.3912], ["Sb", 0.122, 0.8645, 0.3969], ["Sb", 0.3842, 0.6142, 0.383], ["Sb", 0.6135, 0.3631, 0.3929], ["Sb", 0.9043, 0.1038, 0.3912], ["Sb", 0.6536, 0.858, 0.3926], ["Sb", 0.8681, 0.6145, 0.3981], ["Ga", 0.001, 0.2492, 0.349], ["Ga", 0.2475, 0.999, 0.3493], ["Ga", 0.9894, 0.7384, 0.351], ["Ga", 0.2409, 0.4929, 0.3468], ["Ga", 0.4939, 0.2442, 0.3472], ["Ga", 0.7536, 0.0028, 0.3492], ["Ga", 0.5126, 0.7623, 0.3482], ["Ga", 0.7433, 0.4955, 0.3507], ["Sb", 0.125, 0.125, 0.3052], ["Sb", 0.375, 0.375, 0.3052], ["Sb", 0.125, 0.625, 0.3052], ["Sb", 0.375, 0.875, 0.3052], ["Sb", 0.625, 0.125, 0.3052], ["Sb", 0.875, 0.375, 0.3052], ["Sb", 0.625, 0.625, 0.3052], ["Sb", 0.875, 0.875, 0.3052], ["Ga", 0.0, 0.0, 0.2616], ["Ga", 0.25, 0.25, 0.2616], ["Ga", 0.0, 0.5, 0.2616], ["Ga", 0.25, 0.75, 0.2616], ["Ga", 0.5, 0.0, 0.2616], ["Ga", 0.75, 0.25, 0.2616], ["Ga", 0.5, 0.5, 0.2616], ["Ga", 0.75, 0.75, 0.2616], ["Sb", 0.125, 0.375, 0.218], ["Sb", 0.375, 0.125, 0.218], ["Sb", 0.125, 0.875, 0.218], ["Sb", 0.375, 0.625, 0.218], ["Sb", 0.625, 0.375, 0.218], ["Sb", 0.875, 0.125, 0.218], ["Sb", 0.625, 0.875, 0.218], ["Sb", 0.875, 0.625, 0.218], ["Ga", 0.0, 0.25, 0.1744], ["Ga", 0.25, 0.0, 0.1744], ["Ga", 0.0, 0.75, 0.1744], ["Ga", 0.25, 0.5, 0.1744], ["Ga", 0.5, 0.25, 0.1744], ["Ga", 0.75, 0.0, 0.1744], ["Ga", 0.5, 0.75, 0.1744], ["Ga", 0.75, 0.5, 0.1744], ["Sb", 0.125, 0.125, 0.1308], ["Sb", 0.375, 0.375, 0.1308], ["Sb", 0.125, 0.625, 0.1308], ["Sb", 0.375, 0.875, 0.1308], ["Sb", 0.625, 0.125, 0.1308], ["Sb", 0.875, 0.375, 0.1308], ["Sb", 0.625, 0.625, 0.1308], ["Sb", 0.875, 0.875, 0.1308], ["Ga", 0.0073, 0.9917, 0.0881], ["Ga", 0.2583, 0.2457, 0.0864], ["Ga", 0.997, 0.5052, 0.087], ["Ga", 0.2529, 0.7497, 0.0888], ["Ga", 0.4918, 0.007, 0.0855], ["Ga", 0.7417, 0.2567, 0.0889], ["Ga", 0.5045, 0.4946, 0.0873], ["Ga", 0.7556, 0.7482, 0.0866], ["Sb", 0.1272, 0.3764, 0.0457], ["Sb", 0.3713, 0.1291, 0.0356], ["Sb", 0.1374, 0.8724, 0.0432], ["Sb", 0.3801, 0.6242, 0.0463], ["Sb", 0.6162, 0.3675, 0.0391], ["Sb", 0.8769, 0.1317, 0.0522], ["Sb", 0.6245, 0.8758, 0.047], ["Sb", 0.8915, 0.638, 0.0375], ["Ga", 0.9673, 0.2797, 0.0106], ["Ga", 0.186, 0.0514, 0.9991], ["Ga", 0.0637, 0.7204, 0.9947], ["Ga", 0.2254, 0.53, 0.0084], ["Ga", 0.5063, 0.2405, 0.9863], ["Ga", 0.7703, 0.9901, 0.0127], ["Ga", 0.493, 0.7618, 0.0054], ["Ga", 0.7821, 0.4734, 0.01], ["O", 0.5736, 0.4177, 0.806], ["Si", 0.8111, 0.5684, 0.9044], ["O", 0.753, 0.3506, 0.8376], ["O", 0.6948, 0.0654, 0.8889], ["O", 0.7788, 0.2396, 0.4732], ["O", 0.1985, 0.1707, 0.9634], ["O", 0.1584, 0.8359, 0.5659], ["Si", 0.4558, 0.3014, 0.9005], ["O", 0.3867, 0.408, 0.6889], ["O", 0.1187, 0.9234, 0.8904], ["Ti", 0.985, 0.3523, 0.6072], ["O", 0.78, 0.6809, 0.7406], ["Si", 0.3954, 0.8763, 0.8324], ["Si", 0.8816, 0.6915, 0.5681], ["O", 0.6932, 0.5746, 0.9262], ["Si", 0.1302, 0.049, 0.8769], ["Si", 0.6161, 0.8715, 0.6656], ["O", 0.9989, 0.261, 0.9576], ["Ti", 0.1998, 0.0419, 0.7042], ["Si", 0.736, 0.5654, 0.524], ["O", 0.1683, 0.9194, 0.7333], ["O", 0.9694, 0.3293, 0.8944], ["Si", 0.1156, 0.9545, 0.55], ["Si", 0.0244, 0.1541, 0.7397], ["O", 0.6073, 0.5451, 0.7493], ["Si", 0.3388, 0.7275, 0.775], ["O", 0.504, 0.8749, 0.6391], ["O", 0.3644, 0.4933, 0.4762], ["N", 0.159, 0.6141, 0.9714], ["O", 0.6882, 0.7889, 0.9262], ["O", 0.5239, 0.09, 0.7642], ["Si", 0.0388, 0.5119, 0.5519], ["O", 0.3213, 0.5787, 0.5379], ["O", 0.5619, 0.3534, 0.6557], ["O", 0.3827, 0.0237, 0.9338], ["O", 0.8758, 0.8807, 0.0021], ["Si", 0.9739, 0.7399, 0.6495], ["O", 0.6673, 0.1005, 0.4435], ["O", 0.3122, 0.3203, 0.6295], ["O", 0.9527, 0.4085, 0.5548], ["Si", 0.9823, 0.1052, 0.8194], ["O", 0.4444, 0.8278, 0.9237], ["O", 0.3048, 0.4986, 0.8379], ["N", 0.3497, 0.9986, 0.7184], ["Si", 0.2444, 0.4255, 0.87], ["Si", 0.6225, 0.3285, 0.8352], ["O", 0.2817, 0.143, 0.5935], ["Si", 0.4868, 0.3216, 0.6921], ["O", 0.9171, 0.9969, 0.6465], ["O", 0.5437, 0.6742, 0.9669], ["Si", 0.4794, 0.1431, 0.4966], ["Ti", 0.8741, 0.9165, 0.5141], ["O", 0.2269, 0.0175, 0.5378], ["O", 0.3898, 0.5196, 0.621], ["Si", 0.6507, 0.3444, 0.6232], ["O", 0.7871, 0.5451, 0.8603], ["O", 0.3399, 0.3525, 0.8876], ["Ti", 0.2549, 0.4079, 0.513], ["Si", 0.4093, 0.8709, 0.6087], ["Ti", 0.7871, 0.219, 0.7076], ["O", 0.9867, 0.2342, 0.8267], ["Si", 0.7104, 0.1296, 0.488], ["Si", 0.6363, 0.1262, 0.7835], ["Si", 0.8159, 0.4571, 0.6633], ["O", 0.1489, 0.7137, 0.9026], ["Si", 0.3469, 0.5463, 0.7983], ["O", 0.8717, 0.3759, 0.9853], ["O", 0.0472, 0.6313, 0.6585], ["O", 0.4184, 0.7534, 0.586], ["Si", 0.2048, 0.6129, 0.9256], ["Si", 0.7924, 0.0314, 0.6373], ["O", 0.804, 0.0474, 0.9637], ["O", 0.5253, 0.8473, 0.8252], ["N", 0.04, 0.0452, 0.9761], ["Si", 0.2413, 0.2672, 0.5959], ["O", 0.0854, 0.4996, 0.5963], ["O", 0.2244, 0.305, 0.4802], ["Si", 0.8991, 0.345, 0.9342], ["O", 0.5462, 0.3473, 0.7325], ["N", 0.659, 0.7537, 0.6804], ["O", 0.5835, 0.5782, 0.4499], ["O", 0.7756, 0.3595, 0.6924], ["Ti", 0.9314, 0.9425, 0.9613], ["Si", 0.3251, 0.4368, 0.6496], ["O", 0.1885, 0.4996, 0.9032], ["N", 0.6591, 0.2521, 0.5919], ["O", 0.7548, 0.8401, 0.8584], ["O", 0.7178, 0.1798, 0.7517], ["O", 0.4684, 0.3229, 0.9454], ["O", 0.4005, 0.1406, 0.533], ["Si", 0.7817, 0.2016, 0.5826], ["O", 0.1245, 0.0415, 0.6589], ["N", 0.0287, 0.9508, 0.5124], ["O", 0.6064, 0.1488, 0.9647], ["O", 0.4448, 0.699, 0.4888], ["O", 0.9679, 0.0895, 0.774], ["O", 0.4735, 0.0255, 0.4754], ["O", 0.8906, 0.7656, 0.6834], ["O", 0.7418, 0.4327, 0.5211], ["O", 0.243, 0.8655, 0.9467], ["Si", 0.5326, 0.4439, 0.7632], ["Si", 0.04, 0.9759, 0.6322], ["O", 0.7338, 0.4441, 0.6266], ["Si", 0.0757, 0.1527, 0.9478], ["Ti", 0.8498, 0.3415, 0.51], ["O", 0.2479, 0.1021, 0.8827], ["O", 0.7086, 0.9342, 0.64], ["Si", 0.7992, 0.8057, 0.9002], ["O", 0.8019, 0.5751, 0.6799], ["Si", 0.3699, 0.9029, 0.9509], ["Ti", 0.5552, 0.706, 0.8297], ["O", 0.8095, 0.6145, 0.4903], ["N", 0.4395, 0.6553, 0.8002], ["O", 0.7764, 0.0305, 0.5058], ["Si", 0.6152, 0.6799, 0.9296], ["Si", 0.136, 0.8318, 0.922], ["O", 0.6035, 0.1652, 0.5113], ["N", 0.2156, 0.6677, 0.6104], ["O", 0.0523, 0.124, 0.9035], ["Si", 0.7152, 0.6022, 0.768], ["O", 0.2861, 0.8711, 0.6269], ["O", 0.0562, 0.0094, 0.5873], ["Ti", 0.7198, 0.1373, 0.9339], ["O", 0.3361, 0.7701, 0.7312], ["O", 0.6492, 0.7703, 0.4735], ["O", 0.7833, 0.6047, 0.5646], ["O", 0.3543, 0.7744, 0.8608], ["O", 0.9519, 0.4384, 0.8303], ["O", 0.0383, 0.8188, 0.9533], ["O", 0.4082, 0.8832, 0.9934], ["O", 0.3371, 0.6371, 0.9211], ["N", 0.0675, 0.8377, 0.6366], ["N", 0.1526, 0.1576, 0.7318], ["O", 0.1126, 0.2765, 0.6054], ["O", 0.864, 0.69, 0.905], ["O", 0.8547, 0.8072, 0.5487], ["Si", 0.5737, 0.6677, 0.4835], ["Si", 0.8223, 0.46, 0.8274], ["Ti", 0.753, 0.9902, 0.8494], ["O", 0.9029, 0.7079, 0.6123], ["O", 0.2693, 0.3382, 0.5574], ["O", 0.7617, 0.1281, 0.6687], ["O", 0.4092, 0.9711, 0.5787], ["Si", 0.296, 0.8948, 0.7436], ["O", 0.8876, 0.0454, 0.8425], ["Si", 0.4083, 0.7252, 0.8988], ["O", 0.8312, 0.2211, 0.5403], ["Ti", 0.3494, 0.6265, 0.5879], ["N", 0.8822, 0.8497, 0.4669], ["O", 0.4643, 0.1934, 0.6904], ["Si", 0.3726, 0.0713, 0.8906], ["O", 0.2063, 0.4893, 0.6579], ["O", 0.4405, 0.2439, 0.4693], ["O", 0.1457, 0.357, 0.8516], ["O", 0.4515, 0.1736, 0.8889], ["O", 0.097, 0.0534, 0.833], ["O", 0.8813, 0.2543, 0.609], ["O", 0.9392, 0.4302, 0.6487], ["Si", 0.0142, 0.3399, 0.8521], ["O", 0.6921, 0.0222, 0.8046], ["O", 0.6059, 0.2096, 0.8178], ["O", 0.5324, 0.6734, 0.889], ["O", 0.4004, 0.9856, 0.8572], ["O", 0.875, 0.9041, 0.9136], ["O", 0.5821, 0.9652, 0.6979], ["O", 0.9339, 0.2126, 0.7152], ["Ti", 0.4859, 0.0617, 0.7152], ["O", 0.7922, 0.2668, 0.9285], ["O", 0.1279, 0.484, 0.5196], ["O", 0.6099, 0.6059, 0.5226], ["O", 0.5595, 0.3459, 0.8756], ["Si", 0.3314, 0.0646, 0.5608], ["Si", 0.3424, 0.6183, 0.4942], ["Si", 0.1361, 0.5728, 0.6324], ["N", 0.322, 0.8605, 0.7921], ["O", 0.2387, 0.6754, 0.4739], ["Si", 0.1811, 0.8035, 0.6105], ["O", 0.9882, 0.6318, 0.5479], ["O", 0.9385, 0.3922, 0.4724], ["O", 0.793, 0.5077, 0.7861], ["O", 0.4014, 0.4609, 0.7693], ["O", 0.8799, 0.4792, 0.927], ["Si", 0.7741, 0.7012, 0.6939], ["O", 0.6741, 0.6732, 0.8049], ["O", 0.2533, 0.6247, 0.7795], ["O", 0.7886, 0.0736, 0.5937]]}, "definitions": "The barrier for holes is the channel's valence edge less the insulator's, and that for electrons is the insulator's conduction edge less the channel's. By our own rule, the glass's valence edge passes over one filled level for every 20 anions, which in oxides usually puts it 0.2 to 0.7 eV under the highest, and with nitrogen can put it further. Its conduction edge passes over up to as many empty levels that are spread over fewer than ten atoms.", "run_times": ["r²SCAN and HSE06 on the channel's crystal in our DFT code (8 atoms): 64 s on 16 vCPUs (AMD EPYC).", "melt, quench and vibrations of the glass with PET-MAD, 6 runs (116 atoms): 2,561 to 2,648 s each on 4 vCPUs (AMD EPYC).", "r²SCAN relaxation of the glass in our DFT code, 6 runs (116 atoms): 139 to 370 s each on 16 vCPUs (Intel Xeon).", "levels of the glass in our DFT code, once with HSE06 and twice with dielectric-dependent PBE0, 6 runs (116 atoms): 276 to 743 s each on 16 vCPUs (Intel Xeon).", "melt and quench of the insulator on the channel with PET-MAD, 10 runs (274 atoms): 931 to 1,778 s each on 16 vCPUs (AMD EPYC, Intel Xeon).", "r²SCAN relaxation of the stack in our DFT code, 10 runs (274 atoms): 431 to 976 s each on 16 vCPUs (AMD EPYC, Intel Xeon)."]}